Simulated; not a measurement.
{"property": "XPS core-level shifts at a defect", "host": "Hf₀.₅Zr₀.₅O₂ in hafnia's polar orthorhombic form, with Hf and Zr in alternate (001) planes", "formula": "HfZrO4", "space_group": "Pc", "defect": "a vacancy of Zr next to an interstitial H", "symbol": "v_Zr–H_i(-1)", "charge": -1, "series": ["Core-level shifts of the host's atoms around an interstitial guest next to a vacancy of Zr in Hf₀.₅Zr₀.₅O₂ in hafnia's polar orthorhombic form, with Hf and Zr in alternate (001) planes"], "method": "Every value is calculated by DFT, and not measured, in the plane-wave PAW program VASP 6.6.1. The cell has 144 sites, on a lattice from r²SCAN in our DFT code, with one mean-value k-point, a cutoff of 410 eV and the PAW files H, Hf_sv_GW, O and Zr_sv. The start is the lowest state of this charge in an earlier search of many sites, shapes and spins, in r²SCAN and HSE06. Its relaxation is in the meta-GGA r²SCAN, as a closed shell. That state's bonds, charges and core levels are used to choose at most three atoms, within 5.5 Å of the defect. On that structure, r²SCAN, the screened hybrid HSE06 and the GGA PBEsol give each one's binding energy as the difference of two total energies (ΔSCF), without and with a whole core hole. Its electron leaves the cell, the valence electrons relax, and the atoms and the other core electrons are held. The hole has no spin, and there is no spin–orbit coupling. Such an energy holds a constant of the PAW file, so only its shift is given, from a reference in the same supercell. Our own code aligns each cell with the perfect one by its far atoms' core levels, and takes out the potential of a charged defect's images, as Kumagai and Oba's point charges (Phys. Rev. B 89, 195205) in the crystal's calculated static permittivity. Bader charges are from critic2, with the smooth valence density summed in the whole density's basins, so they can differ from all-electron ones. The warm-ups start from neutral atoms' density, which in a charged cell draws a harmless warning from VASP's mixer (BRMIX).", "definitions": "A positive shift is to a higher binding energy. It's that between two peaks of one sample, with one Fermi level, in the limit of few defects. A defect that moves the Fermi level also moves all the peaks together, which isn't counted. A charged defect's own potential is counted, with no screening by free carriers or by a nearby defect of the other sign. The initial-state part is from the Kohn–Sham core level in the ground state, and the screening part is the rest, which is negative where the electrons screen the hole better than at the reference. The final state is the one that an SCF with a closed shell reached, and there are no satellites, widths or intensities. Few atoms lie beside a dilute defect, so a shift doesn't show that its peak could be seen. A small v is a vacancy.", "lab_check": "This method missed its lab check, whose mark was a mean miss of 25%. On 36 shifts of a host's atom with one or two known bonds changed, r²SCAN's mean miss was 0.63 eV, or 56% of the measured shifts' mean size (59% in HSE06 and 52% in PBEsol). Of the 34 that were measured at 0.3 eV or more, it gave 33 the right sign and 1 almost no shift, but it gave the smaller shift of Si–H in silicon the wrong sign. All are lines of O, C, Si, Ge or As, so no metal's line was checked, and none was measured at a lone defect in a bulk crystal. They are of the same bond at a surface, at an interface or in a film, where its strain, screening and charge differ. Our shift was too large in 13 of the 14 where our defect was charged (mostly O–H), and too small in 15 of the 22 where it was neutral. On 6 shifts between two forms of a guest, mostly in heavily doped or implanted samples, r²SCAN's mean miss was 2.55 eV (89%), with every sign right. Most of that miss is from two shifts in SiO₂ between forms of opposite charge, which it made about 2.5 times too large.", "known_error": "In our tests in r²SCAN, a cell about twice as large moved 35 shifts at 16 charged defects by a mean 0.02 eV (1.5% of their mean size) and at most 0.08, and 12 shifts at 6 neutral ones by a mean 0.04 eV (6%) and at most 0.15, at a deep defect in silicon. A cutoff of 600 eV with harder PAW files for the light elements moved 20 shifts by a mean 0.01 eV (0.7%). Like atoms' core levels in the perfect cells differ by up to 0.04 eV, and mostly by under 0.01, so a shift of under 0.1 eV means little. Searching 61 defects again, with three times the random moves, found a lower state at 7 of their 183 stable charges (4%).", "notes": ["H has no core level."], "lines": [{"line": "O 1s", "atom": "O2", "which": "an O that is bonded to H, and is on or near a site of its own, 1.0 Å from the nearest part of the defect", "neighbours_in_r²SCAN": "1 H at 0.98 Å and 2 Hf at 2.09 to 2.15 Å", "Bader_charge_in_r²SCAN_e": -1.35, "against": "the line of O on the same kind of site in the perfect crystal", "shift_eV": {"r²SCAN": 1.35, "HSE06": 1.33, "PBEsol": 1.22}, "shift_from_the_mean_line_of_all_its_sites_eV": {"r²SCAN": 1.13, "HSE06": 1.09, "PBEsol": 0.99}, "agreement_between_methods": "The three methods agree on the sign. They span 0.13 eV, or 10% of their mean size.", "parts_in_r²SCAN_eV": {"initial_state": 0.58, "screening": 0.77}, "alignment_and_images_included_in_r²SCAN_eV": -0.32, "reference_sites_in_r²SCAN": [{"share": 0.25, "neighbours": "2 Hf at 2.12 to 2.24 Å and 2 Zr at 2.15 to 2.26 Å", "Bader_charge_e": -1.34, "shift_from_the_mean_eV": 0.21}, {"share": 0.25, "neighbours": "2 Hf at 2.13 to 2.25 Å and 2 Zr at 2.13 to 2.26 Å", "Bader_charge_e": -1.34, "shift_from_the_mean_eV": 0.23}, {"is_this_atom's": true, "share": 0.25, "neighbours": "2 Hf at 2.04 to 2.13 Å and 1 Zr at 2.17 Å", "Bader_charge_e": -1.32, "shift_from_the_mean_eV": -0.22}, {"share": 0.25, "neighbours": "2 Zr at 2.04 to 2.16 Å and 1 Hf at 2.13 Å", "Bader_charge_e": -1.32, "shift_from_the_mean_eV": -0.22}]}, {"line": "Zr 3d", "atom": "Zr18", "which": "the Zr whose bonds the defect changes most, or one of several such, which is on or near a site of its own, 3.7 Å from the nearest part of the defect", "neighbours_in_r²SCAN": "6 O at 2.00 to 2.27 Å", "Bader_charge_in_r²SCAN_e": 2.63, "against": "the line of Zr in the perfect crystal", "shift_eV": {"r²SCAN": -0.07, "HSE06": -0.05, "PBEsol": -0.07}, "agreement_between_methods": "The three methods agree that it's within 0.1 eV of zero. They span 0.02 eV.", "parts_in_r²SCAN_eV": {"initial_state": -0.08, "screening": 0.01}, "alignment_and_images_included_in_r²SCAN_eV": -0.32, "reference_sites_in_r²SCAN": [{"neighbours": "7 O at 2.04 to 2.26 Å", "Bader_charge_e": 2.67}]}, {"line": "O 1s", "atom": "O5", "which": "of the O at and around the defect, the one with the largest initial-state shift, which is on or near a site of its own, 2.1 Å from the nearest part of the defect", "neighbours_in_r²SCAN": "1 O at 1.49 Å, 1 Zr at 2.14 Å and 2 Hf at 2.22 to 2.80 Å", "Bader_charge_in_r²SCAN_e": -0.77, "against": "the line of O on the same kind of site in the perfect crystal", "shift_eV": {"r²SCAN": 2.01, "HSE06": 2.01, "PBEsol": 1.98}, "shift_from_the_mean_line_of_all_its_sites_eV": {"r²SCAN": 1.79, "HSE06": 1.78, "PBEsol": 1.76}, "agreement_between_methods": "The three methods agree on the sign. They span 0.03 eV, or 1% of their mean size.", "parts_in_r²SCAN_eV": {"initial_state": 1.9, "screening": 0.11}, "alignment_and_images_included_in_r²SCAN_eV": -0.32, "reference_sites_in_r²SCAN": [{"share": 0.25, "neighbours": "2 Hf at 2.12 to 2.24 Å and 2 Zr at 2.15 to 2.26 Å", "Bader_charge_e": -1.34, "shift_from_the_mean_eV": 0.21}, {"share": 0.25, "neighbours": "2 Hf at 2.13 to 2.25 Å and 2 Zr at 2.13 to 2.26 Å", "Bader_charge_e": -1.34, "shift_from_the_mean_eV": 0.23}, {"share": 0.25, "neighbours": "2 Hf at 2.04 to 2.13 Å and 1 Zr at 2.17 Å", "Bader_charge_e": -1.32, "shift_from_the_mean_eV": -0.22}, {"is_this_atom's": true, "share": 0.25, "neighbours": "2 Zr at 2.04 to 2.16 Å and 1 Hf at 2.13 Å", "Bader_charge_e": -1.32, "shift_from_the_mean_eV": -0.22}]}], "structure_in_r²SCAN": {"shape": "One H lies between the sites, with 1 O at 0.98 Å. A 7-fold site of Zr is empty, 1.41 Å from the H. Of the host's other atoms, these have drawn together: O–O from 2.73 to 1.49 Å. Of the host's other atoms, these have drawn apart: Zr–O from 2.16 to 3.23 Å.", "largest_force_eV_per_Å": 0.02, "triplet_above_the_closed_shell_at_this_structure_and_k_point_eV": 3.09, "nearest_and_most_shifted_atoms": {"columns": "atom, x, y and z (Å from the defect's middle), Bader charge (e), and initial-state shift (eV; Hf 4f, O 1s and Zr 3d) from its own site in the perfect crystal, or for one of the defect's own atoms from its reference", "rows": ["H1 0.008 -0.234 0.665 +0.69 –", "O2 -0.517 -0.725 1.331 -1.35 +0.58", "O3 -0.056 -1.182 -1.513 -0.64 +1.18", "O4 1.465 1.246 0.666 -1.28 -0.85", "O5 -1.526 -0.968 -1.581 -0.77 +1.90", "O6 -1.318 1.680 0.721 -1.28 -0.71", "O7 -1.224 1.741 -2.054 -1.28 -0.84", "O8 2.023 -1.465 1.160 -1.32 +0.01", "O9 1.707 1.392 -2.060 -1.25 -0.77", "Hf10 0.347 -2.530 1.921 +2.66 +0.01", "Hf11 -2.318 0.306 1.889 +2.65 -0.26", "Hf12 0.318 2.529 1.827 +2.65 -0.32", "Hf13 2.927 0.286 1.834 +2.65 -0.19", "O14 1.558 1.204 3.168 -1.34 -0.18", "O15 -1.053 1.619 3.204 -1.33 -0.25", "Hf16 0.321 2.537 -3.139 +2.66 -0.35", "Zr17 2.587 2.541 -0.643 +2.67 -0.43", "Zr18 2.747 -2.462 -0.553 +2.63 -0.08"]}, "primitive_cell_Å": ["0.0000 5.0511 0.0000", "-0.0077 0.0000 5.0781", "5.2654 0.0000 -0.0080"], "supercell_matrix": [[-2, 1, -1], [1, -2, -1], [-1, -2, 1]], "nearest_image_Å": 12.5}, "run_times": ["r²SCAN relaxation in VASP, with core levels and a triplet's single point (144 atoms): 836 s on 16 vCPUs (AMD EPYC).", "r²SCAN relaxation of the perfect cell in VASP, with core levels (144 atoms): 748 s on 16 vCPUs (AMD EPYC).", "r²SCAN single point in VASP, and its Bader charges in critic2, 2 runs (144 atoms): 243 to 291 s each on 16 vCPUs (AMD EPYC).", "r²SCAN single points without a core hole and with each, in VASP, from a semilocal warm-up, 3 runs (144 atoms): 470 to 1,071 s each on 16 vCPUs (AMD EPYC, Intel Xeon).", "HSE06 single point without a core hole, in VASP, from a semilocal warm-up, 2 runs (144 atoms): 1,276 to 1,767 s each on 16 vCPUs (AMD EPYC).", "HSE06 single point with a core hole, in VASP, from a semilocal warm-up, 8 runs (144 atoms): 953 to 1,467 s each on 16 vCPUs (AMD EPYC, Intel Xeon).", "PBEsol single points without a core hole and with each, in VASP, from a semilocal warm-up, 3 runs (144 atoms): 459 to 577 s each on 16 vCPUs (AMD EPYC).", "PBEsol single point without a core hole, in VASP, from a semilocal warm-up (144 atoms): 122 s on 16 vCPUs (AMD EPYC)."]}